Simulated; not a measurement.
{"formula": "CaMgGe", "space_group": "Pnma", "property": "doping limits", "method": {"name": "r²SCAN supercells of the charged native defects, at one k-point, corrected for their size, and set against HSE06's band edges", "program": "VASP 6.6.1, with our DFT code for the band edges and the permittivity, and pydefect 0.10.1 for the correction", "known_error": "Where two crystals' limits differed by 0.75 eV or more, the one with the lower value had reached the higher measured carrier density in 26 of 26 p-type pairs, mostly against three oxides, and 36 of 47 n-type ones, and in wide gaps the limits can be too hopeful by 0.7 eV or more."}, "notes": ["A limit is the Fermi level at which the first of these native defects costs nothing, and says nothing of whether a dopant dissolves or is shallow."], "caution": "The crystal's structure or ground state is in some doubt; see the notes after the results.", "structure": {"cell": {"a": 7.5, "b": 4.439, "c": 8.33}, "sites": [["Ca", "4c", 0.0197, 0.25, 0.1805], ["Mg", "4c", 0.1428, 0.25, 0.5634], ["Ge", "4c", 0.2691, 0.25, 0.8856]], "relaxed_in": "r²SCAN", "starting_structure": "a calculated one from the Materials Project"}, "values": {"host_band_gap_eV": 0.29, "p_type_limit_above_valence_band_eV": -1.15, "n_type_limit_below_conduction_band_eV": -0.53, "growth_for_these_limits": "the best for each doping"}, "ground_state": {"method": "r²SCAN", "program": "our DFT code", "energy_above_hull_meV_per_atom": 0, "magnetic_order": "none"}, "notes_on_the_results": {"notes": ["The limits are from vacancies of Ca, Mg and Ge; interstitial Ca, Mg and Ge; the antisites Ge on Ca, Ge on Mg, Ca on Ge and Mg on Ge. Net charges are in brackets, with any spin. With its electrons paired, each is taken at its usual charges, or, if it has none, at growing charges of both signs, up to one that is too great for it, and beyond 4 only as far as its ions' full charges lead. Unpaired electrons are tried where one of those states has a level for them. A listed state needn't be the defect's stable one anywhere in the gap, and at a high charge may include carriers that the host traps beside it. The supercell has 48 atoms, and its images lie 11.2 Å apart. There, at one mean-value k-point, away from Γ, VASP relaxed 64 defect structures with PBEsol, and then, with r²SCAN, each defect's best at each charge that it held. A relaxation stops, often at its first step in the second functional, once it is predicted to gain under 4 meV more in the first or 8 meV in the second, and that gain is counted. One that runs out of steps may have up to 50 meV left. The size correction (after Kumagai and Oba) uses a static permittivity of 24 to 28 by axis, from our DFT code's perturbation theory with r²SCAN. That functional gives this crystal a direct gap of only 0.28 eV, so the permittivity is a rough one, from a coarse k-mesh that avoids the points of high symmetry.", "Aligned by the mean electrostatic potential, HSE06's valence-band top lies 0.08 eV below r²SCAN's, and its conduction-band bottom 0.02 eV above r²SCAN's, whose gap is 0.19 eV with the supercell's settings. The chemical potentials are bounded by the crystal's competing phases, calculated in our DFT code with r²SCAN at 0 K. Any lower form of its own formula is ignored.", "p-type limit: −1.15 eV, counted from the valence-band top into the gap, and so inside the band. Only with the Fermi level there would the Ge vacancy (2+) and Ge on Mg (2+) cost nothing. This is in the growth that favours p-type doping most, with chemical potentials, counted from the elements at 0 K, of −1.11 eV for Ca, −0.18 eV for Mg and −0.69 eV for Ge, in equilibrium with solid Mg₂Ge from the Materials Project.", "In that growth, with the Fermi level at the valence-band top, the formation energies, in the order in which the donors would pin it, are 2.31 eV for the Ge vacancy (2+), 2.31 eV for Ge on Mg (2+), 2.82 eV for interstitial Mg (2+), 6.83 eV for Ca on Ge (4+), 3.60 eV for interstitial Ge (2+), 1.84 eV for Ge on Mg (+, spin 1/2), 6.05 eV for Ca on Ge (3+, spin 1/2), 2.24 eV for the Ge vacancy (+, spin 1/2), 4.49 eV for interstitial Ca (2+), 5.76 eV for Ca on Ge (2+, spin 1), 3.19 eV for interstitial Ge (+, spin 1/2) and 5.83 eV for Ca on Ge (+, spin 1/2). Where a defect costs more at a greater charge, by these energies it never takes that charge with the Fermi level in the gap. Around the Ge vacancy (2+), its 4 nearest Mg (at first 2.75 to 2.85 Å away) move about 0.05 Å outwards, and its 5 nearest Ca (at first 3.09 to 3.22 Å away) move about 0.1 Å outwards.", "n-type limit: −0.53 eV, counted from the conduction-band bottom into the gap, and so inside the band. Only with the Fermi level there would the Mg vacancy (2−) cost nothing. This is in the growth that favours n-type doping most, with chemical potentials, counted from the elements at 0 K, of −0.39 eV for Ca, 0.00 eV for Mg and −1.59 eV for Ge, in equilibrium with elemental Mg and solid CaMg₂ from the Materials Project.", "In that growth, with the Fermi level at the conduction-band bottom, the formation energies, in the order in which the acceptors would pin it, are 1.06 eV for the Mg vacancy (2−), 1.57 eV for the Ca vacancy (2−), 1.64 eV for Mg on Ge (2−), 1.36 eV for Mg on Ge (−, spin 1/2), 3.70 eV for Ge on Ca (2−), 4.04 eV for interstitial Ge (2−), 3.67 eV for Ge on Ca (−, spin 1/2) and 4.00 eV for interstitial Ge (−, spin 1/2). Where a defect costs more at a greater charge, by these energies it never takes that charge with the Fermi level in the gap. Around the Mg vacancy (2−), its 4 nearest Ge (at first 2.75 to 2.85 Å away) move about 0.1 Å outwards, its 2 nearest Mg (at first 3.26 Å away) move about 0.05 Å inwards, and its 3 nearest Ca (at first 3.31 Å away) move about 0.2 Å inwards.", "The Ge vacancy (4+), the Ge vacancy (3+), interstitial Ge (4+), interstitial Ge (3+), Ge on Ca (2+), Ge on Ca (+), Ca on Ge (6+) and Ca on Ge (5+) are left out, since each doesn't hold that charge here, and takes electrons from the valence band or from distant atoms. The Ge vacancy (4−), the Ge vacancy (2−), the Ge vacancy (3−), the Ge vacancy (−), interstitial Ge (4−), interstitial Ge (3−), Ge on Ca (4−), Ge on Ca (3−), Ca on Ge (2−) and Ca on Ge (−) are left out, since each doesn't hold that charge here, and gives electrons to the conduction band or to distant atoms. Whether a defect holds a charge was tested only in PBEsol or r²SCAN, so a state that is left out might be held with the Fermi level between r²SCAN's band edge and HSE06's. The p-type limit lies beyond r²SCAN's own band edge, so such a state could pin the Fermi level sooner. A hole or an electron in a wide orbital that is made of a band's own states is taken to move with that band's edge from r²SCAN to HSE06. The formation energies above include that change, which is 0.16 eV for Ge on Mg (2+), 0.16 eV for Ca on Ge (4+) and 0.05 eV for Mg on Ge (2−). Far inside a band, a charge state that wasn't calculated can form first. So may one that the defect doesn't hold at the band's edge. Such a limit can therefore be too hopeful, by up to about 1 eV.", "The remaining notes are on the crystal's structure and ground state.", "Learned potentials relaxed some other structures of this formula and put them higher, and DFT didn't calculate them, so one may still be lower.", "In r²SCAN, a gap as narrow as this crystal's is often half the real one, or less."]}, "run_times": {"this_property": ["Our DFT code, r²SCAN single point (12 atoms, 45 k-points): 7 s on 4 vCPUs (AMD EPYC).", "Our DFT code, HSE06 single point with band energies, 2 runs (12 atoms, 54 k-points, bands at 4 k-points): 96 s to 2.0 min each on 16 vCPUs (AMD EPYC).", "Our DFT code, r²SCAN single point with band energies (12 atoms, 72 k-points, bands at 4 k-points): 12 s on 4 vCPUs (AMD EPYC).", "Our DFT code, r²SCAN DFPT permittivity and Born charges with their ground state (12 atoms, 45 k-points): 3.3 min on 16 vCPUs (AMD EPYC).", "Our DFT code, r²SCAN DFPT Γ-point phonons with their ground state (12 atoms, 45 k-points): 9.2 min on 16 vCPUs (AMD EPYC).", "pydefect, finite-size charge corrections, 85 runs: 1 to 4 s each on 4 vCPUs, summing to 3.2 min.", "Its runs, timed or not, include those on the perfect crystal, and any on an element, but not those behind its hull of competing phases."]}}